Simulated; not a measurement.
{"formula": "AgScSnSe4", "space_group": "Imma", "property": "band gap", "method": {"name": "HSE06, without phonons or spin–orbit coupling, but for the values that name the coupling", "program": "dft", "known_error": "In our tests on 80 compounds of Cu or Ag, HSE06 missed the measured gap by 0.35 eV on average, and was usually too narrow."}, "notes": ["The change that spin–orbit coupling makes to the gap is from HSE06 made self-consistent with it.", "The remaining notes are on the crystal's structure and ground state.", "r²SCAN+rVV10 puts Cu's and Ag's filled d levels too high, so such a compound's gap is typically 0.6 to 1.1 eV too narrow, and can close."], "caution": "Some of these results are doubtful; see the notes after them.", "structure": {"cell": {"a": 7.874, "b": 8.018, "c": 11.218}, "sites": [["Ag", "4e", 0, 0.25, 0.636], ["Sc", "4c", 0.25, 0.25, 0.25], ["Sn", "4a", 0, 0, 0], ["Se", "8h", 0, 0.0199, 0.2406], ["Se", "8i", 0.2362, 0.25, 0.0061]], "relaxed_in": "r²SCAN+rVV10", "starting_structure": "a calculated one from the Alexandria database"}, "values": {"band_gap_eV": 0.21, "gap_type": "direct", "valence_top_at": "Γ", "conduction_bottom_at": "Γ", "least_direct_gap_eV": 0.21, "band_gap_with_spin_orbit_eV": 0.11, "least_direct_gap_with_spin_orbit_eV": 0.11}, "ground_state": {"method": "r²SCAN+rVV10", "program": "dft", "energy_above_hull_meV_per_atom": 20, "band_gap_eV": 0.0, "band_gap_with_spin_orbit_eV": 0.0, "magnetic_order": "none"}, "notes_on_the_results": {"notes": ["In so narrow a gap the coupling may have inverted the bands, which this calculation doesn't check."]}, "run_times": {"this_property": ["HSE06 single point with band energies, 8 runs (14 atoms): from 36 s (16 k-points, bands at 4 k-points) to 2.1 min (48 k-points, bands at 4 k-points) on 16 vCPUs (AMD EPYC), summing to 7.7 min.", "HSE06 single point, 3 runs (14 atoms): from 42 s (16 k-points) to 1.8 min (48 k-points) on 16 vCPUs (AMD EPYC), summing to 3.6 min.", "HSE06+SOC single point with band energies, 4 runs (14 atoms, 3×3×3 k-mesh): from 7.2 min (bands at 4 k-points) to 8.3 min (bands at 2 k-points) on 16 vCPUs (AMD EPYC), summing to 31 min.", "Together these used 11 vCPU-hours."]}}